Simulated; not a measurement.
{"formula": "K3Cu3Th2S7", "space_group": "Cmcm", "property": "relaxed structure and ground state", "method": {"name": "vdW-DF-cx", "program": "VASP 6.6.1", "in_general": "The crystal is relaxed with density functional theory in VASP, a plane-wave PAW code, using vdW-DF-cx, a nonlocal van der Waals functional, with spin. DFT starts from a learned potential's guess (PET-MAD or PET-OMat) where that lies near the starting structure, and from the starting structure too where the guess goes far. A few collinear magnetic orders are tried wherever a moment survives, and the relaxation keeps the starting symmetry unless such an order lowers it. All this is at 0 K, for perfectly ordered crystals, without zero-point energy, spin–orbit coupling or a Hubbard U. VASP gives the energies, forces and stresses, and our own optimiser moves the atoms and the cell, with the stress corrected for the finite cutoff.", "caveats": ["Its structure was published in Pbcn, which lies within 0.1 Å of Cmcm, the group used here."]}, "notes": ["Thorium has no stable isotope, so this crystal is radioactive."], "values": {"volume_Å3_per_atom": 22.96, "density_g_per_cm3": 4.8, "formation_energy_eV_per_atom": -1.381, "band_gap_eV": 1.37, "least_direct_gap_eV": 1.37, "magnetic_order": "none"}, "structure": {"cell": {"a": 4.017, "b": 14.026, "c": 24.449}, "sites": [["K", "4c", 0, 0.0691, 0.25], ["K", "8f", 0, 0.4534, 0.5618], ["Cu", "4c", 0, 0.3407, 0.25], ["Cu", "8f", 0, 0.2634, 0.0379], ["Th", "8f", 0, 0.1896, 0.6418], ["S", "4c", 0, 0.7477, 0.25], ["S", "8f", 0, 0.1407, 0.5314], ["S", "8f", 0, 0.1805, 0.1207], ["S", "8f", 0, 0.4371, 0.1729]], "relaxed_in": "vdW-DF-cx", "starting_structure": "a calculated one from the Materials Project", "before_relaxation": {"space_group": "Cmcm", "cell": {"a": 4.068, "b": 14.262, "c": 24.76}, "sites": [["K", "4c", 0, 0.0692, 0.25], ["K", "8f", 0, 0.4539, 0.5622], ["Cu", "4c", 0, 0.3406, 0.25], ["Cu", "8f", 0, 0.2633, 0.0376], ["Th", "8f", 0, 0.1908, 0.6419], ["S", "4c", 0, 0.7488, 0.25], ["S", "8f", 0, 0.1426, 0.5326], ["S", "8f", 0, 0.1825, 0.12], ["S", "8f", 0, 0.4334, 0.1726]]}}, "measured": ["Measured at an unlisted temperature, in space group Pbcn: a = 4.051 Å, b = 14.023 Å and c = 24.633 Å (Selby et al., Inorganic Chemistry, 2005; COD 4309517). The relaxed volume is 1.6% smaller. The relaxed crystal is more symmetric than the measured one: its cell's shape differs by strains of up to 0.6%, and its atoms are displaced by up to 0.05 Å. The measured crystal has twice as many atoms in its primitive cell."], "notes_on_the_results": {"notes": ["Relaxed K₃Cu₃Th₂S₇: space group Cmcm, 30 atoms in the primitive cell, 22.96 Å³ per atom, 4.80 g/cm³", "Neighbours: K1 has 8 S (2 at 3.21, 4 at 3.32 and 2 at 3.53 Å). K2 has 7 S at 3.10 to 3.39 Å and 1 K at 3.29 Å. Cu1 has 4 S (2 at 2.32 and 2 at 2.40 Å) and 4 Th at 3.35 Å [CuS₄ tetrahedron]. Cu2 has 4 S (1 at 2.34 and 3 at 2.42 Å), 2 Cu at 2.76 Å and 2 Th at 3.31 Å [CuS₄ tetrahedron, angles 105 to 112°]. Th has 6 S (2 at 2.76, 1 at 2.78 and 3 at 2.79 Å) and 4 Cu (2 at 3.31 and 2 at 3.35 Å) [ThS₆ octahedron, angles 87 to 96°]. S1 has 2 Cu at 2.40 Å (114° apart), 2 Th at 2.79 Å and 2 K at 3.21 Å. S2 has 3 Cu at 2.42 Å, 1 Th at 2.78 Å and 4 K (2 at 3.31 and 2 at 3.39 Å). S3 has 1 Cu at 2.34 Å, 2 Th at 2.76 Å and 3 K (2 at 3.10 and 1 at 3.53 Å). S4 has 1 Cu at 2.32 Å, 2 Th at 2.79 Å and 3 K (1 at 3.12 and 2 at 3.32 Å). The shortest K–Cu distance is 3.61 Å.", "Formation energy: −1.381 eV per atom, from bcc K (space group Im-3m), fcc Cu (space group Fm-3m), fcc Th (space group Fm-3m) and orthorhombic S₈ (space group Fddd).", "Magnetism: no moments survive from a start with parallel spins.", "Band gap (vdW-DF-cx): 1.37 eV, direct, at the zone-boundary point k = (0, 1, 0). Here k is in the reciprocal axes of the conventional cell."]}, "run_times": {"this_calculation": ["The learned potential PET-MAD, first guess at the structure, which DFT may not use (30 atoms): 20 s on 4 vCPUs (AMD EPYC).", "VASP, vdW-DF-cx single point, 2 runs (30 atoms): 5.0 min (12 k-points, spin-polarised, light settings) and 17 min (40 k-points) on 32 vCPUs (AMD EPYC).", "The learned potential PET-OMat, finite-difference Hessian to precondition DFT's relaxation (30 atoms): 13 s on 4 vCPUs (Intel Xeon).", "VASP, vdW-DF-cx relaxation (30 atoms, 12 k-points, 5 steps): 14 min on 32 vCPUs (AMD EPYC).", "VASP, vdW-DF-cx single point with band energies (30 atoms, 20 k-points, bands at 59 k-points): 17 min on 32 vCPUs (AMD EPYC).", "Together these used 28 vCPU-hours."]}}